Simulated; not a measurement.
{"formula": "Ga2Hf5N3", "space_group": "R-3m", "property": "relaxed structure and formation energy", "method": {"name": "r²SCAN", "program": "dft", "known_error": "On compounds other than oxides and halides in our tests, it missed measured formation enthalpies by 0.06 eV per atom and volumes by 1.6% on average. Its competing phases and elements may have used any of our builds. Put on one zero, their energies agreed within 0.13 meV per atom in nine of ten, but about one magnetic run in fifty ended in another state."}, "notes": ["A learned potential took the relaxation's first steps, and DFT finished it. No distortion of lower symmetry was looked for, except any that an order of spins or orbitals brings, so the crystal may be unstable against one.", "The values with spin–orbit coupling rest on a further run, with no atom moved. All the others leave it out.", "The hull is built from a list of measured and predicted phases of these elements, in the same method. Most of those were relaxed by a learned potential and then loosely by DFT, which in a few left the potential's cell as it was.", "In our tests the cohesive energies of 22 transition metals missed by 0.4 eV per atom on average, and a compound carries its elements' errors in proportion.", "The states at the Fermi level are averaged over about 0.1 eV.", "A label such as Hf1 counts that element's sites, in the structure's order.", "Our list of phases has no other structure of this formula, so none was compared."], "structure": {"cell": {"a": 3.19, "c": 49.683}, "sites": [["Ga", "6c", 0, 0, 0.0967], ["Hf", "3a", 0, 0, 0], ["Hf", "6c", 0, 0, 0.1922], ["Hf", "6c", 0, 0, 0.2806], ["N", "3b", 0, 0, 0.5], ["N", "6c", 0, 0, 0.3591]], "relaxed_in": "r²SCAN", "before_relaxation": {"source": "a calculated one, made by putting other elements into a structure from the Materials Project or the Crystallography Open Database and relaxing it with the learned potential PET-OMat", "space_group": "R-3m", "cell": {"a": 3.207, "c": 49.824}, "sites": [["Ga", "6c", 0, 0, 0.0964], ["Hf", "3a", 0, 0, 0], ["Hf", "6c", 0, 0, 0.1921], ["Hf", "6c", 0, 0, 0.2815], ["N", "3b", 0, 0, 0.5], ["N", "6c", 0, 0, 0.3594]]}}, "values": {"formation_energy_eV_per_atom": -1.344, "energy_above_hull_meV_per_atom": 49, "cohesive_energy_eV_per_atom": 6.53, "band_gap_eV": 0.0, "states_at_fermi_level_per_eV_per_atom": 0.3, "unenhanced_sommerfeld_coefficient_mJ_per_K2_per_mol_of_atoms": 0.7, "density_g_per_cm3": 12.22, "volume_Å3_per_atom": 14.6, "magnetic_order": "none", "formation_energy_with_spin_orbit_eV_per_atom": -1.342, "band_gap_with_spin_orbit_eV": 0.0, "states_at_fermi_level_with_spin_orbit_per_eV_per_atom": 0.3, "dimensions_of_bonding": 3, "is_polar": false, "nearest_neighbours_Å": {"Hf–N": 2.24, "Ga–Hf": 2.86}, "neighbours": {"Ga": "6 Hf (3 at 2.86 and 3 at 2.88 Å) and 6 Ga at 3.19 Å [anticuboctahedron]", "Hf1": "6 N at 2.24 Å and 12 Hf (6 at 3.19 and 6 at 3.20 Å) [HfN₆ octahedron]", "Hf2": "3 N at 2.24 Å, 3 Ga at 2.88 Å and 9 Hf (3 at 3.13 and 6 at 3.19 Å)", "Hf3": "3 N at 2.28 Å, 3 Ga at 2.86 Å and 9 Hf (6 at 3.19 and 3 at 3.20 Å)", "N1": "6 Hf at 2.24 Å [NHf₆ octahedron]", "N2": "6 Hf (3 at 2.24 and 3 at 2.28 Å) [NHf₆ octahedron]"}, "lowest_mixture_of_other_formulas": [{"formula": "HfN", "space_group": "P6_3/mmc", "share_of_atoms": 0.6, "formation_energy_eV_per_atom": -1.918, "structure_is_from": "OQMD"}, {"formula": "HfGa", "space_group": "I4_1/amd", "share_of_atoms": 0.4, "formation_energy_eV_per_atom": -0.604, "structure_is_by_analogy": true}], "energy_above_that_mixture_meV_per_atom": 49}, "notes_on_the_results": {"notes": ["Through its 6 N, Hf1 shares edges with 12 Hf, and corners with 6 Hf (Hf–N–Hf 179°). Through their 3 N, Hf2 and Hf3 each share edges with 3 Hf, and corners with 9 Hf (Hf–N–Hf 89 to 180°). That count leaves out Ga.", "The formation energy is relative to α-Ga, hcp Hf and N₂ molecules.", "The HfN in the mixture lies 39 meV per atom below a measured form, which is in space group Fm-3m (COD 1539063).", "The HfGa in the mixture lies 29 meV per atom below a measured form, which is in space group Pbcm (COD 1522450).", "No lower state came from starting with parallel or opposed spins."]}, "run_times": {"relaxation_and_ground_state": ["r²SCAN single point, 11 runs: from 5 s (10 atoms, 242 k-points, light settings) to 54 s (20 atoms, 200 k-points, spin-polarised, light settings) on 4 vCPUs, summing to 3.6 min.", "r²SCAN single point, 2 runs (20 atoms, 196 k-points, spin-polarised, light settings): 35 to 62 s each on 16 vCPUs (Intel Xeon).", "r²SCAN relaxation (10 atoms, 361 k-points, 5 steps): 21 s on 4 vCPUs (Intel Xeon 6975P-C).", "r²SCAN single point with band energies (10 atoms, 361 k-points, bands at 179 k-points): 48 s on 4 vCPUs (Intel Xeon Platinum 8488C).", "r²SCAN single point with density of states (10 atoms, 169 k-points, 1,352-point k-mesh for the density of states): 16 s on 4 vCPUs (Intel Xeon 6975P-C).", "r²SCAN+SOC single point with density of states (10 atoms, 169 k-points, 1,352-point k-mesh for the density of states): 73 s on 4 vCPUs (Intel Xeon 6975P-C).", "Together these used 51 vCPU-minutes."]}}